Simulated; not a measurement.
{"material": "amorphous SiO₂/largely crystalline HfO₂ with an oxide layer of 75% Dy and 25% Sr", "family": "dipole layers between amorphous silica and largely crystalline hafnia", "design": {"dopant": "Dy", "codopant": "Sr", "share": 25}, "added_cations_1e14_per_cm2": {"Dy": 5.44, "Sr": 1.81}, "method": "Learned potentials made this structure. NEP89 quenched the two films, and PET-MAD relaxed them, and then, with every mass set to 25 u, melted the middle of the stack at 5000 K, held it at 3200 K for 4.5 ps, cooled it to 1400 K in 9 ps and then to 100 K, and relaxed it. r²SCAN in our DFT code at 500 eV (PAW, Γ point, dipole correction) then relaxed it for up to 12 steps, towards 0.12 eV/Å. Atoms tagged 0 stayed where the potentials put them, and those tagged 2 moved as one body. The undoped stacks' and crystalline oxides' values were calculated beforehand in our DFT code, with the same PAW files. A threshold shift is the vacuum step of a blank, which is the same stack with a layer of HfO₂, less this stack's. The learned potential is poor for open 4f shells, so it melted Y in place of Dy, and only the DFT relaxation tells the two apart. There Dy is trivalent, with its 4f electrons held in the core, so their levels are left out of the gap.", "check_against_measurements": "This method missed its check: for six elements, differences between mean shifts were 0.32 V off, where 0.25 was allowed and predicting no change gives 0.44. That supports a large change's direction, and not its size. The other quantities are unchecked. Measured with Dy alone, in other stacks: about −0.25 V from a 1 nm cap, of which an unknown share reached the interface (Van Elshocht et al., Journal of Vacuum Science and Technology B 27, 209, 2009). Measured with Sr alone, in other stacks: the most negative of five caps of unknown dose (Kirsch et al., Applied Physics Letters, 2008), whose shifts were 0.25 to 0.6 V in size (Sivasubramani et al., VLSI Symposium 2007).", "limits": "There is no silicon channel, gate metal or fixed charge, and the layer was put at the interface by hand. The potentials have no explicit long-range electrostatics. PET-MAD's energies favour large dipoles more than r²SCAN's do, so it probably exaggerates differences between layers. The slab's free faces can set its gap. The melt's height is fixed by an assumed volume for each oxide, which the added thickness mostly repeats.", "note": "This is one small glass. Its step scatters from glass to glass by 0.6 to 1.2 V, depending on the layer, so only the mean of many is a prediction. A state's shares are as our DFT code divides it among the atoms, and another division would give other shares.", "caution": "Some of these results are doubtful; see the notes after them.", "zero_of_the_shifts": "The blank only adds HfO₂ to HfO₂, which should shift nothing, yet its vacuum step lies 0.26 ± 0.05 V from that of the stack with no layer, for an unknown cause. So the zero of these shifts is unsure by about that much, and those from the blank were mostly more negative than the measured ones.", "threshold_shift_of_all_cells_V": {"mean": -0.654, "standard_error": 0.077, "cells": 128, "mean_from_the_stack_with_no_layer": -0.39}, "r2SCAN": {"vacuum_step_hafnia_less_silica_eV": -0.671, "slab_gap_eV": 4.027, "highest_filled_state_shares": {"O": 0.94, "Si": 0.0, "Hf": 0.02, "Sr": 0.0, "Dy": 0.03}, "lowest_empty_state_shares": {"O": 0.62, "Si": 0.09, "Hf": 0.07, "Sr": 0.04, "Dy": 0.18}, "threshold_shift_V": -1.154, "largest_force_left_eV_per_angstrom": 0.112, "dopants": {"Dy": {"effective_coordination_number": 4.96, "oxygen_bond_angstrom": 2.235, "share_of_its_oxygens_on_Si": 0.4, "share_of_its_oxygens_on_Hf": 0.6}, "Sr": {"effective_coordination_number": 5.33, "oxygen_bond_angstrom": 2.646, "share_of_its_oxygens_on_Si": 0.0, "share_of_its_oxygens_on_Hf": 1.0}}, "Si_O_Si_bridges": 43, "oxygens_on_one_Si": 10, "O_O_bonds": 0}, "structure_from_the_learned_potentials": {"cell_angstrom": [10.5, 10.5, 29.0], "elements": "O Si O O O O O O Si Si O O O Si O O O Si O O Si O O O Si Si O Si Si Si Si O O O O O O Si Si O Si O Si O O O O O Si Si O O O Si O O O Si O O Si O Si O O Si Si O O O O O Hf O O O Hf O O O O O O O O O Hf O Hf O O O O O O O Hf O O O O O Hf O Hf O O O Hf O Hf Hf Hf O O O Hf O Hf Hf O O O Hf Hf O Hf O Hf O O Hf O O O Hf O Hf Hf Hf O Hf O O O Sr O O Dy O Dy O O Dy O O Dy Dy O O O Dy Sr", "tags": "1100001100011111010100011011000110001000100101011100010010010101011010002121112222112222121221221112211112122222121211112112212221221111121221111111111111111111111", "positions_angstrom": [[8.924, 0.631, 13.116], [0.666, 1.288, 9.186], [7.84, 9.416, 5.618], [8.157, 5.403, 7.408], [1.144, 0.239, 5.865], [3.814, 4.537, 5.606], [6.699, 8.986, 10.419], [6.462, 0.884, 9.731], [5.002, 1.686, 6.14], [2.759, 5.348, 6.568], [5.724, 2.92, 5.395], [3.327, 0.214, 11.996], [4.207, 9.736, 9.785], [2.82, 9.962, 10.631], [7.671, 5.98, 11.15], [5.611, 7.354, 12.034], [7.448, 3.324, 8.916], [9.251, 5.541, 11.212], [1.737, 1.59, 7.987], [2.056, 8.553, 11.224], [8.158, 5.497, 5.78], [0.932, 2.723, 5.667], [3.029, 6.828, 5.987], [9.45, 5.014, 9.69], [0.373, 8.272, 11.493], [9.995, 9.21, 8.671], [10.016, 8.73, 10.203], [3.0, 1.588, 12.935], [6.322, 9.556, 6.184], [4.019, 7.942, 6.602], [8.679, 4.283, 8.458], [5.328, 5.801, 9.928], [10.372, 6.715, 11.649], [1.177, 5.092, 6.467], [6.14, 9.698, 7.802], [0.122, 8.522, 5.622], [1.46, 2.002, 12.954], [4.744, 5.787, 8.464], [5.435, 4.437, 5.849], [9.903, 0.354, 8.72], [6.08, 5.94, 11.342], [5.652, 0.36, 5.524], [0.051, 3.935, 6.245], [5.587, 4.734, 12.277], [9.838, 3.474, 7.64], [5.252, 3.058, 10.217], [8.956, 8.503, 7.658], [1.625, 0.31, 10.079], [9.764, 10.04, 13.985], [6.156, 2.335, 9.079], [4.578, 7.365, 8.039], [5.369, 8.294, 5.77], [9.338, 4.465, 5.291], [6.756, 8.635, 12.03], [8.583, 6.984, 5.38], [2.973, 9.179, 6.512], [0.096, 2.389, 10.17], [1.333, 9.26, 6.469], [5.412, 1.902, 7.686], [3.858, 2.829, 12.387], [9.041, 8.372, 6.036], [6.002, 9.701, 13.006], [1.845, 1.586, 6.367], [8.078, 8.066, 12.64], [5.596, 4.886, 7.411], [5.35, 3.154, 11.86], [5.848, 9.921, 9.397], [3.397, 1.702, 5.958], [0.285, 0.387, 14.898], [3.217, 5.222, 8.151], [0.969, 8.95, 8.025], [6.674, 5.241, 5.15], [6.43, 7.607, 23.423], [1.6, 7.244, 19.13], [10.386, 5.868, 23.797], [1.457, 4.357, 18.632], [7.712, 2.327, 17.244], [9.077, 2.394, 20.25], [2.328, 9.364, 23.844], [5.133, 9.356, 23.793], [2.646, 4.109, 22.02], [10.427, 4.12, 21.833], [4.01, 9.333, 20.232], [6.388, 2.154, 19.136], [2.328, 5.858, 23.838], [7.902, 0.61, 22.032], [6.428, 0.607, 23.42], [7.574, 9.361, 23.85], [10.275, 3.931, 19.677], [10.433, 0.611, 21.836], [6.4, 9.662, 19.062], [10.378, 2.372, 23.787], [2.652, 0.609, 22.029], [3.573, 0.552, 18.323], [5.183, 7.601, 21.835], [7.905, 7.614, 22.039], [2.08, 0.365, 15.589], [3.551, 1.099, 14.385], [0.651, 6.634, 14.9], [5.176, 4.106, 21.827], [2.322, 2.363, 23.839], [2.362, 9.182, 14.348], [2.666, 2.468, 18.487], [9.057, 9.364, 20.234], [2.892, 5.81, 18.512], [10.435, 7.625, 21.844], [0.908, 9.658, 19.381], [7.899, 4.115, 22.027], [3.766, 5.858, 22.31], [7.569, 2.36, 23.838], [9.017, 5.864, 22.323], [1.178, 4.113, 23.416], [2.272, 7.497, 15.562], [5.182, 0.603, 21.832], [9.224, 7.586, 17.997], [5.131, 5.852, 23.789], [2.697, 9.102, 18.711], [8.976, 0.768, 17.973], [10.249, 7.779, 19.676], [8.0, 5.842, 17.803], [5.127, 2.359, 23.786], [9.536, 5.842, 20.082], [3.986, 7.142, 14.592], [1.184, 7.614, 23.427], [1.179, 0.613, 23.421], [4.117, 5.753, 20.129], [3.768, 9.36, 22.315], [7.574, 5.857, 23.848], [9.012, 2.364, 22.313], [3.922, 7.577, 18.044], [10.384, 9.372, 23.808], [3.763, 2.36, 22.309], [3.987, 2.398, 20.175], [6.626, 7.312, 17.448], [2.042, 9.205, 16.797], [5.191, 0.607, 19.675], [6.771, 5.645, 19.573], [6.424, 4.108, 23.415], [10.02, 0.635, 19.67], [9.021, 9.364, 22.327], [2.653, 7.612, 22.032], [5.558, 4.024, 19.49], [1.001, 2.067, 19.517], [4.045, 4.034, 18.115], [9.261, 3.989, 17.931], [0.479, 4.295, 16.121], [6.466, 2.283, 12.572], [0.04, 9.023, 12.901], [5.625, 7.578, 19.541], [8.198, 2.574, 15.388], [7.757, 9.381, 17.324], [6.716, 0.672, 16.455], [8.834, 9.186, 15.037], [4.011, 8.711, 13.158], [6.634, 4.157, 17.498], [2.638, 5.72, 16.517], [7.024, 1.066, 14.248], [10.017, 2.39, 12.186], [1.911, 2.113, 16.657], [9.446, 4.469, 12.388], [8.255, 5.854, 15.793], [9.139, 7.053, 14.277], [5.307, 5.625, 15.918]]}, "structure_after_r2SCAN": {"cell_angstrom": [10.5, 10.5, 29.0], "elements": "O Si O O O O O O Si Si O O O Si O O O Si O O Si O O O Si Si O Si Si Si Si O O O O O O Si Si O Si O Si O O O O O Si Si O O O Si O O O Si O O Si O Si O O Si Si O O O O O Hf O O O Hf O O O O O O O O O Hf O Hf O O O O O O O Hf O O O O O Hf O Hf O O O Hf O Hf Hf Hf O O O Hf O Hf Hf O O O Hf Hf O Hf O Hf O O Hf O O O Hf O Hf Hf Hf O Hf O O O Sr O O Dy O Dy O O Dy O O Dy Dy O O O Dy Sr", "tags": "1100001100011111010100011011000110001000100101011100010010010101011010002121112222112222121221221112211112122222121211112112212221221111121221111111111111111111111", "positions_angstrom": [[9.005, 0.396, 13.036], [0.692, 1.254, 9.204], [7.84, 9.416, 5.618], [8.157, 5.403, 7.408], [1.144, 0.239, 5.865], [3.814, 4.537, 5.606], [6.774, 8.924, 10.345], [6.5, 0.857, 9.717], [5.002, 1.686, 6.14], [2.759, 5.348, 6.568], [5.724, 2.92, 5.395], [3.327, 0.094, 11.953], [4.257, 9.68, 9.771], [2.839, 9.864, 10.58], [7.708, 5.755, 11.158], [5.718, 7.258, 11.961], [7.448, 3.324, 8.916], [9.316, 5.416, 11.194], [1.737, 1.59, 7.987], [2.099, 8.43, 11.095], [8.158, 5.497, 5.78], [0.932, 2.723, 5.667], [3.029, 6.828, 5.987], [9.507, 4.965, 9.66], [0.433, 8.142, 11.408], [9.995, 9.21, 8.671], [10.03, 8.674, 10.179], [3.055, 1.422, 12.95], [6.322, 9.556, 6.184], [4.019, 7.942, 6.602], [8.679, 4.283, 8.458], [5.358, 5.734, 9.909], [10.45, 6.583, 11.552], [1.177, 5.092, 6.467], [6.14, 9.698, 7.802], [0.122, 8.522, 5.622], [1.52, 1.877, 13.05], [4.744, 5.787, 8.464], [5.435, 4.437, 5.849], [9.903, 0.354, 8.72], [6.12, 5.814, 11.322], [5.652, 0.36, 5.524], [0.051, 3.935, 6.245], [5.553, 4.654, 12.275], [9.838, 3.474, 7.64], [5.254, 3.004, 10.217], [8.956, 8.503, 7.658], [1.661, 0.234, 10.029], [9.83, 9.794, 13.914], [6.171, 2.309, 9.076], [4.578, 7.365, 8.039], [5.369, 8.294, 5.77], [9.338, 4.465, 5.291], [6.875, 8.517, 11.939], [8.583, 6.984, 5.38], [2.973, 9.179, 6.512], [0.149, 2.32, 10.244], [1.333, 9.26, 6.469], [5.412, 1.902, 7.686], [3.894, 2.679, 12.405], [9.041, 8.372, 6.036], [6.122, 9.575, 12.92], [1.845, 1.586, 6.367], [8.203, 7.923, 12.497], [5.596, 4.886, 7.411], [5.363, 3.065, 11.859], [5.886, 9.889, 9.394], [3.397, 1.702, 5.958], [0.348, 0.109, 14.852], [3.217, 5.222, 8.151], [0.969, 8.95, 8.025], [6.674, 5.241, 5.15], [6.525, 7.212, 23.163], [1.706, 6.857, 18.88], [10.481, 5.473, 23.536], [1.572, 3.993, 18.421], [7.863, 2.001, 17.066], [9.167, 2.009, 19.985], [2.423, 8.969, 23.584], [5.228, 8.961, 23.533], [2.741, 3.714, 21.76], [10.522, 3.725, 21.573], [4.112, 8.957, 19.973], [6.478, 1.789, 18.907], [2.423, 5.464, 23.578], [7.997, 0.215, 21.772], [6.523, 0.212, 23.16], [7.669, 8.966, 23.59], [10.381, 3.54, 19.435], [10.528, 0.216, 21.576], [6.472, 9.302, 18.804], [10.473, 1.976, 23.527], [2.747, 0.214, 21.768], [3.629, 0.176, 18.033], [5.278, 7.206, 21.575], [8.0, 7.219, 21.779], [2.156, 0.038, 15.512], [3.658, 0.831, 14.336], [0.753, 6.354, 14.677], [5.271, 3.711, 21.567], [2.417, 1.968, 23.578], [2.432, 8.932, 14.205], [2.756, 2.128, 18.262], [9.134, 8.974, 19.963], [3.0, 5.432, 18.236], [10.53, 7.23, 21.584], [1.011, 9.262, 19.205], [7.994, 3.72, 21.767], [3.861, 5.463, 22.05], [7.664, 1.966, 23.578], [9.112, 5.469, 22.063], [1.274, 3.718, 23.156], [2.374, 7.186, 15.368], [5.276, 0.208, 21.572], [9.344, 7.229, 17.746], [5.226, 5.457, 23.528], [2.774, 8.707, 18.49], [9.098, 0.392, 17.742], [10.354, 7.398, 19.433], [8.117, 5.489, 17.617], [5.222, 1.964, 23.526], [9.618, 5.456, 19.802], [4.118, 6.944, 14.413], [1.279, 7.219, 23.166], [1.274, 0.218, 23.161], [4.215, 5.372, 19.864], [3.863, 8.965, 22.055], [7.669, 5.462, 23.588], [9.107, 1.969, 22.053], [4.017, 7.212, 17.771], [10.479, 8.977, 23.547], [3.858, 1.965, 22.049], [4.075, 2.014, 19.918], [6.736, 6.957, 17.251], [2.032, 8.828, 16.624], [5.267, 0.238, 19.408], [6.87, 5.285, 19.35], [6.519, 3.713, 23.155], [10.126, 0.244, 19.441], [9.116, 8.969, 22.067], [2.748, 7.217, 21.772], [5.654, 3.666, 19.247], [1.092, 1.691, 19.278], [4.149, 3.667, 17.857], [9.379, 3.626, 17.684], [0.59, 3.908, 15.824], [6.523, 2.232, 12.54], [0.147, 8.847, 12.828], [5.706, 7.216, 19.293], [8.406, 2.283, 15.211], [7.877, 9.039, 17.123], [6.833, 0.396, 16.256], [8.917, 8.88, 14.92], [4.126, 8.58, 13.061], [6.747, 3.806, 17.285], [2.73, 5.369, 16.242], [7.102, 0.868, 14.112], [10.076, 2.249, 12.27], [1.969, 1.837, 16.455], [9.534, 4.364, 12.384], [8.33, 5.532, 15.582], [9.242, 6.76, 14.127], [5.466, 5.347, 15.663]]}, "notes_on_the_results": {"known_limit": "Where our DFT code holds a lanthanide's 4f shell in the core, it uses pslibrary's PAW files with an added f projector. That projector was set by agreement with VASP, so a repeat in VASP isn't wholly independent. "}, "run_times": ["melt and quench of 2 cells with the learned potential PET-MAD, 64 runs (163 atoms): 3,008 to 5,317 s each on 4 vCPUs (AMD EPYC, Intel Xeon).", "r²SCAN relaxation in our DFT code, 128 runs (163 atoms): 132 to 800 s each on 16 vCPUs (AMD EPYC, Intel Xeon).", "HSE06 single point in our DFT code, 4 runs (163 atoms): 485 to 1,202 s each on 16 vCPUs (AMD EPYC, Intel Xeon)."]}